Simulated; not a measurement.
{"formula": "HfV2Pd9", "space_group": "I4/mmm", "property": "relaxed structure and formation energy", "method": {"name": "r²SCAN", "program": "dft", "known_error": "On magnetic metals in our tests, it missed measured formation enthalpies by 0.08 eV per atom and volumes by 2% on average. Its competing phases and elements may have used any of our builds. Put on one zero, their energies agreed within 0.13 meV per atom in nine of ten, but about one magnetic run in fifty ended in another state."}, "notes": ["A learned potential took the relaxation's first steps, and DFT finished it. No distortion of lower symmetry was looked for, except any that an order of spins or orbitals brings, so the crystal may be unstable against one.", "The values with spin–orbit coupling rest on a further run, with no atom moved and the spins started along c. All the others leave it out.", "The hull is built from a list of measured and predicted phases of these elements, in the same method. Most of those were relaxed by a learned potential and then loosely by DFT, which in a few left the potential's cell as it was.", "In our tests the cohesive energies of 22 transition metals missed by 0.4 eV per atom on average, and a compound carries its elements' errors in proportion.", "The states at the Fermi level are averaged over about 0.1 eV.", "A label such as Pd1 counts that element's sites, in the structure's order.", "The formation energy is relative to hcp Hf, bcc V and fcc Pd (ferromagnetic in r²SCAN, unlike the real metal; the moments lower that metal by about 10 meV per Pd atom).", "Our list of phases has no other structure of this formula, so none was compared.", "r²SCAN can give a metal moments that are too large, or that the real one lacks, and can choose the wrong order."], "values": {"formation_energy_eV_per_atom": -0.455, "energy_above_hull_meV_per_atom": 24, "cohesive_energy_eV_per_atom": 4.84, "band_gap_eV": 0.0, "states_at_fermi_level_per_eV_per_atom": 0.35, "unenhanced_sommerfeld_coefficient_mJ_per_K2_per_mol_of_atoms": 0.83, "density_g_per_cm3": 11.4, "volume_Å3_per_atom": 15.04, "magnetic_order": "antiferromagnetic", "kind_of_order_is_decided_in_this_method": true, "net_moment_μB_per_formula_unit": 0.0, "formation_energy_with_spin_orbit_eV_per_atom": -0.453, "band_gap_with_spin_orbit_eV": 0.0, "states_at_fermi_level_with_spin_orbit_per_eV_per_atom": 0.36, "dimensions_of_bonding": 3, "is_polar": false, "nearest_neighbours_Å": {"Pd–Pd": 2.73, "V–Pd": 2.74, "Hf–Pd": 2.78}, "neighbours": {"Hf": "12 Pd (4 at 2.78 and 8 at 2.82 Å) [cuboctahedron]", "V": "12 Pd (8 at 2.74 and 4 at 2.78 Å) [cuboctahedron]", "Pd1": "4 Hf at 2.78 Å and 8 Pd at 2.82 Å [cuboctahedron]", "Pd2": "8 Pd (4 at 2.73 and 4 at 2.78 Å) and 4 V at 2.74 Å [cuboctahedron]", "Pd3": "8 Pd (4 at 2.73 and 4 at 2.75 Å) and 4 V at 2.78 Å [cuboctahedron]", "Pd4": "2 V at 2.74 Å, 8 Pd (2 at 2.75, 4 at 2.78 and 2 at 2.82 Å) and 2 Hf at 2.82 Å [cuboctahedron]"}, "shortest_distances_of_other_pairs_Å": {"Hf–Hf": 3.93, "V–V": 3.93}, "lowest_mixture_of_other_formulas": [{"formula": "VPd3", "space_group": "I4/mmm", "share_of_atoms": 0.667, "formation_energy_eV_per_atom": -0.278, "structure_is_from": "the Materials Project"}, {"formula": "HfPd3", "space_group": "P6_3/mmc", "share_of_atoms": 0.333, "formation_energy_eV_per_atom": -0.881, "structure_is_from": "the Materials Project"}], "energy_above_that_mixture_meV_per_atom": 24}, "structure": {"cell": {"a": 3.931, "c": 23.356}, "sites": [["Hf", "2a", 0, 0, 0], ["V", "4e", 0, 0, 0.332], ["Pd", "2b", 0, 0, 0.5], ["Pd", "4d", 0, 0.5, 0.25], ["Pd", "4e", 0, 0, 0.1689], ["Pd", "8g", 0, 0.5, 0.0864]], "relaxed_in": "r²SCAN", "before_relaxation": {"source": "a calculated one, made by putting other elements into a structure from the Materials Project or the Crystallography Open Database and relaxing it with the learned potential PET-OMat", "space_group": "I4/mmm", "cell": {"a": 3.923, "c": 23.646}, "sites": [["Hf", "2a", 0, 0, 0], ["V", "4e", 0, 0, 0.3316], ["Pd", "2b", 0, 0, 0.5], ["Pd", "4d", 0, 0.5, 0.25], ["Pd", "4e", 0, 0, 0.169], ["Pd", "8g", 0, 0.5, 0.0876]]}}, "run_times": {"relaxation_and_ground_state": ["r²SCAN single point, 5 runs (12 atoms): from 14 s (256 k-points, light settings) to 51 s (256 k-points, spin-polarised, light settings) on 4 vCPUs (Intel Xeon), summing to 2.6 min.", "r²SCAN single point, 9 runs (spin-polarised): from 13 s (12 atoms, 675 k-points) to 1.8 min (24 atoms, 315 k-points) on 16 vCPUs (Intel Xeon), summing to 6.2 min.", "r²SCAN relaxation (12 atoms, 200 k-points, spin-polarised, 6 steps): 38 s on 4 vCPUs (AMD EPYC).", "r²SCAN relaxation (24 atoms, 120 k-points, spin-polarised, 5 steps): 53 s on 16 vCPUs (Intel Xeon).", "r²SCAN single point with band energies (24 atoms, 315 k-points, bands at 214 k-points, spin-polarised): 4.0 min on 16 vCPUs (Intel Xeon).", "r²SCAN single point with density of states (24 atoms, 64 k-points, 512-point k-mesh for the density of states, spin-polarised): 71 s on 16 vCPUs (Intel Xeon).", "r²SCAN+SOC single point with density of states (24 atoms, 64 k-points, 512-point k-mesh for the density of states): 4.1 min on 16 vCPUs (Intel Xeon).", "Together these used 4.6 vCPU-hours."]}}